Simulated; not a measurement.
{"material": "Ti₂AlN on diamond(111)", "family": "contacts to diamond", "design": {"semiconductor": "diamond", "face": "(111)", "contact": "Ti2AlN", "termination": null}, "name": "Ti₂AlN on diamond(111)", "semiconductor": "diamond", "semiconductor_face": "(111)", "contact": "Ti2AlN", "contact_structure": "MAX phase", "contact_space_group": "P6_3/mmc", "spin": "none, so any magnetic order is left out", "terminating_element": null, "segregated_element": null, "method": "Periodic cells of alternating semiconductor and contact, each with two interfaces and its own orientation of the contact, which takes the strain. The learned potential PET-MAD chose each cell's endings and arrangement. Our DFT code then relaxed all but the semiconductor's middle in r²SCAN (PAW, 480 eV). A barrier joins r²SCAN's Fermi level to the bulk's HSE06 band edges through the electrostatic potential in that middle, with spin–orbit coupling in the valence edge. It and the interface energy are means of the cell's two interfaces. The interface energy is against the bulk semiconductor and the strained contact, whose strain energy is the learned potential's, at the chemical potentials given, which are in the middle of any range that is left free, and against the pure element for any added atoms. That with no reservoir has each cell at the potentials that favour it least, of those that the two crystals allow. A relaxation has settled once its forces are under 0.12 eV/Å and the next step promises under 0.03 eV, or once they are under 0.35 eV/Å and two steps have gained under 0.03 eV.", "check_against_measurements": {"summary": "This method failed its comparison with measurements on such contacts. Against published hole barriers of 38 contacts on bare or terminated diamond, it was 0.62 eV off (root mean square), and 0.31 eV too high on average. The difference between two contacts or terminations was 0.66 eV off, which ties with the 0.67 eV of predicting none. Compounds and interface energies are unchecked. That comparison came before terminated faces were made to keep their order, and a rerun of most of those cases was no better. The calculated gap is 5.30 eV, against a measured 5.47 (as quoted by Baumann and Nemanich, Journal of Applied Physics 83, 2072, 1998). So these values are this method's, and aren't known to be a real contact's.", "properties": {}}, "notes": ["with one cell, the barrier is that of the arrangement found, and another search could give a different one", "every interface is clean and at 0 K; the search lets the outer 3 to 4 Å of each crystal mix, which for a reactive metal can take up most or all of the contact, as that may be only 11 Å thick", "the search is short and can miss the lowest arrangement, and the barriers have no image lowering or band bending", "the k-mesh is shifted to leave out the zone's centre, so states at a band's very edge aren't sampled; a negative barrier means that the Fermi level lies in the band, and its size is rough", "VASP supplied the band edges' small steps from the k-mesh to the true extrema, and the spin–orbit shift"], "electron_barrier_eV": 4.19, "hole_barrier_eV": 1.1, "hse06_band_gap_eV": 5.3, "interface_energy_J_per_m2": 1.05, "interface_energy_with_no_reservoir_J_per_m2": 2.94, "values_are": "means over the cells", "cells_without_a_result": 0, "barrier_standard_error_eV": 0.14, "barrier_standard_error_is": "from the 0.14 eV by which such a contact's cells usually scatter", "chemical_potentials_against_the_elements_eV": {"C": 0.0, "Ti": -0.86, "Al": -1.73, "N": -1.73}, "cells": [{"contact_face": "(0001)", "contact_strains_percent": [-2.4, -2.4], "area_angstrom2": 22.0, "formula": "C80Al9N12Ti24", "electron_barrier_eV": 4.19, "hole_barrier_eV": 1.1, "interface_energy_J_per_m2": 1.05, "k_mesh": [6, 6, 1], "largest_force_eV_per_angstrom": 0.276, "relaxation_settled": true, "thickest_mixed_layer_angstrom": 0.0, "contact_atoms": 45, "contact_atoms_over_3.6_angstrom_from_the_semiconductors": 33, "structure_from_the_learned_potential": {"lattice_angstrom": [[5.035, 0.0, 0.0], [-2.518, 4.361, 0.0], [-0.004, -0.003, 45.919]], "species": ["Ti", "Ti", "Ti", "N", "N", "N", "Ti", "Ti", "Ti", "C", "C", "C", "C", "C", "C", "C", "C", "C", "C", "C", "C", "C", "C", "C", "C", "C", "C", "C", "C", "C", "C", "C", "C", "C", "C", "C", "C", "C", "C", "C", "C", "C", "C", "C", "C", "C", "C", "C", "C", "C", "C", "C", "C", "C", "C", "C", "C", "C", "C", "C", "C", "C", "C", "C", "C", "C", "C", "C", "C", "C", "C", "C", "C", "C", "C", "C", "C", "C", "C", "C", "C", "C", "C", "C", "C", "C", "C", "C", "C", "Ti", "Ti", "Ti", "N", "N", "N", "Ti", "Ti", "Ti", "Al", "Al", "Al", "Ti", "Ti", "Ti", "N", "N", "N", "Ti", "Ti", "Ti", "Al", "Al", "Al", "Ti", "Ti", "Ti", "N", "N", "N", "Ti", "Ti", "Ti", "Al", "Al", "Al"], "cartesian_positions_angstrom": [[-1.709, 4.354, -14.86], [3.362, 1.473, -14.86], [0.85, 2.883, -14.859], [1.68, 4.359, -13.673], [-0.849, 2.898, -13.676], [1.671, 1.458, -13.673], [-0.008, 4.359, -12.612], [-0.005, 1.454, -12.42], [2.515, 2.911, -12.348], [1.248, 2.18, -10.541], [0.002, 0.015, -10.542], [-1.243, 2.179, -10.538], [2.52, 0.01, -10.51], [2.52, 2.909, -10.066], [0.004, 2.921, -10.022], [3.778, 0.728, -10.019], [1.263, 0.73, -10.023], [2.521, 2.907, -8.477], [0.007, 2.901, -8.458], [1.254, 0.729, -8.458], [3.784, 0.731, -8.455], [-1.255, 3.635, -7.957], [2.522, 1.454, -7.958], [1.265, 3.638, -7.96], [0.002, 1.454, -7.945], [-1.258, 3.64, -6.414], [1.263, 3.639, -6.417], [2.519, 1.458, -6.411], [0.002, 1.458, -6.409], [2.516, 0.004, -5.907], [-1.258, 2.187, -5.904], [1.261, 2.181, -5.901], [0.003, 0.006, -5.904], [0.004, 4.362, -4.367], [-1.255, 2.18, -4.362], [1.261, 2.177, -4.364], [2.521, 4.362, -4.367], [1.261, 0.723, -3.853], [0.005, 2.907, -3.85], [3.781, 0.728, -3.85], [2.52, 2.906, -3.852], [1.259, 0.727, -2.313], [0.0, 2.907, -2.313], [3.777, 0.727, -2.313], [2.518, 2.907, -2.313], [2.518, 1.454, -1.799], [1.259, 3.634, -1.799], [0.0, 1.454, -1.799], [-1.259, 3.634, -1.799], [2.518, 1.454, -0.257], [1.259, 3.634, -0.257], [0.0, 1.454, -0.257], [-1.259, 3.634, -0.257], [-1.259, 2.18, 0.257], [0.0, 0.0, 0.257], [1.259, 2.18, 0.257], [2.518, 0.0, 0.257], [-1.259, 2.18, 1.799], [0.0, 0.0, 1.799], [1.259, 2.18, 1.799], [2.518, 0.0, 1.799], [0.0, 2.907, 2.313], [1.259, 0.727, 2.313], [2.518, 2.907, 2.313], [3.777, 0.727, 2.313], [-0.001, 2.9, 3.847], [1.255, 0.73, 3.851], [2.516, 2.903, 3.85], [3.779, 0.729, 3.852], [0.001, 1.45, 4.363], [2.515, 1.449, 4.36], [-1.261, 3.638, 4.367], [1.258, 3.635, 4.366], [0.006, 1.449, 5.894], [2.519, 1.451, 5.91], [1.26, 3.631, 5.912], [-1.254, 3.632, 5.914], [1.255, 2.175, 6.413], [-0.001, -0.002, 6.416], [-1.252, 2.17, 6.411], [2.52, -0.005, 6.424], [1.272, 2.178, 7.972], [-2.519, 4.346, 7.979], [-1.266, 2.177, 7.975], [0.003, 4.353, 8.019], [2.518, 2.9, 8.466], [1.25, 0.728, 8.491], [3.789, 0.728, 8.499], [0.007, 2.883, 8.492], [-0.0, 4.349, 10.305], [0.0, 1.443, 10.37], [2.517, 2.895, 10.563], [1.674, 1.435, 11.624], [1.674, 4.354, 11.624], [-0.833, 2.895, 11.625], [3.366, 1.42, 12.811], [0.852, 0.006, 12.811], [0.815, 2.898, 12.812], [-0.002, 4.353, 15.063], [-0.002, 1.446, 15.061], [2.515, 2.899, 15.06], [0.835, 2.898, 17.313], [-1.684, 4.351, 17.313], [3.352, 1.445, 17.313], [1.674, 4.353, 18.499], [1.674, 1.446, 18.499], [-0.844, 2.9, 18.499], [-0.005, 4.353, 19.688], [-0.005, 1.446, 19.688], [2.513, 2.9, 19.688], [0.835, 2.9, 21.934], [-1.683, 4.354, 21.934], [3.353, 1.447, 21.934], [-0.006, 4.35, 24.184], [-0.006, 1.443, 24.184], [2.511, 2.897, 24.185], [1.671, 4.352, 25.37], [1.671, 1.445, 25.37], [-0.847, 2.899, 25.37], [0.832, 2.9, 26.559], [-1.685, 4.353, 26.559], [3.35, 1.445, 26.559], [-0.008, 4.356, 28.807], [-0.008, 1.449, 28.806], [2.51, 2.903, 28.804]]}, "structure_relaxed_in_r2scan": {"lattice_angstrom": [[5.035, 0.0, 0.0], [-2.518, 4.361, 0.0], [-0.002, -0.003, 45.942]], "species": ["Ti", "Ti", "Ti", "N", "N", "N", "Ti", "Ti", "Ti", "C", "C", "C", "C", "C", "C", "C", "C", "C", "C", "C", "C", "C", "C", "C", "C", "C", "C", "C", "C", "C", "C", "C", "C", "C", "C", "C", "C", "C", "C", "C", "C", "C", "C", "C", "C", "C", "C", "C", "C", "C", "C", "C", "C", "C", "C", "C", "C", "C", "C", "C", "C", "C", "C", "C", "C", "C", "C", "C", "C", "C", "C", "C", "C", "C", "C", "C", "C", "C", "C", "C", "C", "C", "C", "C", "C", "C", "C", "C", "C", "Ti", "Ti", "Ti", "N", "N", "N", "Ti", "Ti", "Ti", "Al", "Al", "Al", "Ti", "Ti", "Ti", "N", "N", "N", "Ti", "Ti", "Ti", "Al", "Al", "Al", "Ti", "Ti", "Ti", "N", "N", "N", "Ti", "Ti", "Ti", "Al", "Al", "Al"], "cartesian_positions_angstrom": [[-1.706, 4.351, -14.844], [3.355, 1.466, -14.84], [0.845, 2.887, -14.842], [1.669, 4.357, -13.658], [-0.845, 2.904, -13.658], [1.672, 1.448, -13.658], [-0.008, 4.357, -12.597], [-0.005, 1.451, -12.415], [2.512, 2.908, -12.37], [1.245, 2.179, -10.55], [0.001, 0.017, -10.548], [-1.255, 2.17, -10.549], [2.516, -0.003, -10.496], [2.516, 2.912, -10.078], [-0.006, 2.907, -10.028], [3.768, 0.724, -10.028], [1.264, 0.728, -10.029], [2.514, 2.904, -8.485], [-0.002, 2.897, -8.466], [1.253, 0.728, -8.464], [3.783, 0.723, -8.464], [-1.262, 3.628, -7.973], [2.519, 1.453, -7.97], [1.257, 3.627, -7.965], [-0.002, 1.452, -7.951], [-1.26, 3.637, -6.421], [1.26, 3.636, -6.415], [2.516, 1.458, -6.418], [0.002, 1.456, -6.411], [2.518, 0.002, -5.91], [-1.259, 2.184, -5.914], [1.258, 2.184, -5.903], [0.0, 0.002, -5.908], [0.003, 4.361, -4.366], [-1.254, 2.18, -4.372], [1.261, 2.18, -4.362], [2.522, 4.361, -4.366], [1.263, 0.726, -3.856], [0.002, 2.908, -3.855], [3.78, 0.727, -3.855], [2.522, 2.906, -3.856], [1.259, 0.727, -2.313], [0.0, 2.907, -2.313], [3.777, 0.727, -2.313], [2.518, 2.907, -2.313], [2.518, 1.454, -1.799], [1.259, 3.634, -1.799], [0.0, 1.454, -1.799], [-1.259, 3.634, -1.799], [2.518, 1.454, -0.257], [1.259, 3.634, -0.257], [0.0, 1.454, -0.257], [-1.259, 3.634, -0.257], [-1.259, 2.18, 0.257], [0.0, 0.0, 0.257], [1.259, 2.18, 0.257], [2.518, 0.0, 0.257], [-1.259, 2.18, 1.799], [0.0, 0.0, 1.799], [1.259, 2.18, 1.799], [2.518, 0.0, 1.799], [0.0, 2.907, 2.313], [1.259, 0.727, 2.313], [2.518, 2.907, 2.313], [3.777, 0.727, 2.313], [-0.004, 2.911, 3.857], [1.253, 0.73, 3.856], [2.513, 2.914, 3.859], [3.774, 0.729, 3.855], [-0.005, 1.46, 4.365], [2.514, 1.457, 4.37], [-1.26, 3.637, 4.367], [1.251, 3.638, 4.368], [-0.006, 1.458, 5.903], [2.515, 1.458, 5.919], [1.253, 3.638, 5.919], [-1.264, 3.638, 5.918], [1.249, 2.178, 6.415], [-0.006, 0.012, 6.414], [-1.258, 2.181, 6.417], [2.512, 0.006, 6.426], [1.262, 2.18, 7.979], [-2.522, 4.356, 7.975], [-1.264, 2.186, 7.979], [-0.004, 4.363, 8.021], [2.517, 2.909, 8.443], [1.241, 0.727, 8.495], [3.783, 0.737, 8.492], [0.0, 2.896, 8.495], [-0.003, 4.357, 10.315], [-0.005, 1.449, 10.36], [2.513, 2.9, 10.542], [1.673, 1.448, 11.603], [1.674, 4.352, 11.603], [-0.847, 2.9, 11.603], [3.357, 1.426, 12.789], [0.845, 0.006, 12.785], [0.814, 2.904, 12.787], [-0.005, 4.354, 15.047], [-0.006, 1.448, 15.045], [2.511, 2.901, 15.046], [0.832, 2.898, 17.302], [-1.686, 4.352, 17.302], [3.349, 1.444, 17.302], [1.672, 4.354, 18.493], [1.672, 1.447, 18.493], [-0.846, 2.901, 18.492], [-0.005, 4.358, 19.682], [-0.004, 1.45, 19.681], [2.513, 2.903, 19.682], [0.833, 2.901, 21.943], [-1.685, 4.356, 21.943], [3.351, 1.448, 21.943], [-0.006, 4.357, 24.204], [-0.006, 1.45, 24.205], [2.513, 2.903, 24.204], [1.671, 4.354, 25.393], [1.672, 1.447, 25.394], [-0.847, 2.901, 25.393], [0.83, 2.898, 26.584], [-1.688, 4.351, 26.584], [3.348, 1.445, 26.584], [-0.008, 4.354, 28.84], [-0.008, 1.447, 28.841], [2.509, 2.901, 28.839]]}}], "notes_on_the_results": {"notes": ["the search could add or remove atoms at the chemical potentials given, as if from a reservoir, and the interface energy includes what that gained; had the two crystals been their only source, with pure elements left over, the same cells would give 2.94 J/m², or less if those elements reacted in turn"]}, "run_times": ["structure search with the learned potential PET-MAD (125 atoms): 829 s on 16 vCPUs (AMD EPYC).", "r²SCAN relaxation in our DFT code (125 atoms): 254 s on 16 vCPUs (Intel Xeon).", "r²SCAN single point in our DFT code (125 atoms): 437 s on 16 vCPUs (Intel Xeon)."]}